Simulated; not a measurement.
{"formula": "HfCo2Sn2", "space_group": "Pmmn", "property": "electric field gradients and quadrupole couplings", "method": {"name": "r²SCAN", "program": "dft", "known_error": "In our tests on 74 crystals, none a known magnet or with a U, 83 quadrupole couplings lay typically 10% from the measured ones, but small ones can be far off, and in four salts with nearly degenerate d orbitals Fe's Mössbauer splittings were mostly 1.6 to 3 times too large."}, "notes": ["The gradients are for atoms at rest. Vzz is the tensor's principal value of largest size. A coupling is the size of eQVzz/h, for the isotope's tabulated quadrupole moment Q (Stone, IAEA, INDC(NDS)-0833, 2021). A site's number counts its element's sites in the structure's order.", "Spin–orbit coupling is left out, which can move the gradients at and beside Hf and Sn. In our tests it moved some heavy elements' by next to nothing, and Bi's in Bi₂Se₃ by over half.", "The gradients are those of the magnetic state, whose order, uneven filling of the orbitals or slight distortion can give a site a gradient or an asymmetry that the structure's symmetry forbids. Where it makes a site's atoms differ, the largest is given. An NQR line leaves out the hyperfine field of that order, which would split it.", "The remaining notes are on the crystal's structure and ground state.", "r²SCAN puts the magnetic metals Cr, Fe and Co too low in energy beside many of their compounds, so one that has been made can seem unstable, most of all where that element is among its competing phases. r²SCAN puts grey tin, the reference for Sn, about 0.1 eV per atom too far below white tin, the metal (against the real difference in Mehl et al., arXiv:2010.07168). So a metal's formation energy can be about 0.1 eV too high for each Sn atom, as our fit to measured intermetallics also finds, with a wide scatter. That changes its energy above the hull only where elemental Sn is a competing phase.", "r²SCAN can give a metal moments that are too large, or that the real one lacks, and can choose the wrong order."], "caution": "Some of these results are doubtful; see the notes after them.", "values": {"sites": {"Hf": {"Vzz_1e21_V_per_m2": 15.6, "asymmetry": 0.95, "isotope": "177Hf", "quadrupole_coupling_size_MHz": 1268, "highest_NQR_line_MHz": 245}, "Co1": {"Vzz_1e21_V_per_m2": -1.07, "asymmetry": 0.99, "isotope": "59Co", "quadrupole_coupling_size_MHz": 10.8, "highest_NQR_line_MHz": 2.08}, "Co2": {"Vzz_1e21_V_per_m2": -1.58, "asymmetry": 0.72, "Vzz_axis": "along c", "isotope": "59Co", "quadrupole_coupling_size_MHz": 16.0, "highest_NQR_line_MHz": 3.25}, "Sn1": {"Vzz_1e21_V_per_m2": -9.95, "asymmetry": 0.04}, "Sn2": {"Vzz_1e21_V_per_m2": -11.5, "asymmetry": 0.52}}}, "structure": {"origin_choice": 2, "cell": {"a": 4.309, "b": 4.365, "c": 9.263}, "sites": [["Hf", "2a", 0.25, 0.25, 0.1699], ["Co", "2b", 0.25, 0.75, 0.3284], ["Co", "2b", 0.25, 0.75, 0.9991], ["Sn", "2a", 0.25, 0.25, 0.4945], ["Sn", "2a", 0.25, 0.25, 0.8298]], "relaxed_in": "r²SCAN", "starting_structure": "a calculated one from the Alexandria database"}, "ground_state": {"method": "r²SCAN", "program": "dft", "energy_above_hull_meV_per_atom": 92, "magnetic_order": "ferromagnetic", "kind_of_order_is_decided_in_this_method": false}, "notes_on_the_results": {"notes": ["By Löwdin's projections, Co1's d orbitals hold 8.08 electrons, and dxy + dx²−y² − (dxz + dyz)/2 − dz² is −0.03, with z along the axis of Vzz; Co2's d orbitals hold 7.94 electrons, and dxy + dx²−y² − (dxz + dyz)/2 − dz² is −0.07, with z along the axis of Vzz. These counts move charge from anions to cations, so they compare only between sites with like neighbours, and to about 0.03 electron. A positive imbalance makes Vzz more positive, but uneven p orbitals, which aren't counted, often outweigh it.", "At Hf, Sn1 and Sn2, a coarser mesh of k-points may change the gradient by up to a quarter, or by 0.04 × 10²¹ V/m² where it is small.", "Where the asymmetry is near 1, Vzz's sign and axis say little.", "The remaining notes are on the crystal's structure and ground state.", "The magnetic order is undecided, since the lowest states are too close to rank with confidence."]}, "run_times": {"this_property": ["r²SCAN single point with electric field gradients, 2 runs (10 atoms, spin-polarised): 1.7 min (1,100 k-points) and 2.9 min (2,310 k-points) on 16 vCPUs (AMD EPYC).", "r²SCAN single point (10 atoms, 504 k-points, spin-polarised): 70 s on 16 vCPUs (AMD EPYC).", "Together these used 92 vCPU-minutes."]}}